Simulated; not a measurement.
{"formula": "Ir0.5Pt0.5Ge", "space_group": "Pnma", "property": "random alloy", "of": {"alloy": "Ir1-xPtxGe", "x": 0.5}, "method": {"name": "r²SCAN on a special quasirandom cell of 64 atoms, at 0 K and without the entropy of mixing", "program": "The DFT code, and icet 4.0 for the arrangement", "known_error": "We have no test on such alloys, and in our tests on eight alloys of two metals, the mixing energy missed the measured or fitted one by 17 meV per atom on average, and by 48 in Cu–Au."}, "notes": ["Neither end member was found to have moments, and the cell was calculated without spin.", "The formation energy is relative to fcc Ir, fcc Pt and diamond Ge."], "values": {"mixing_energy_meV_per_atom": -48.6, "interaction_parameter_eV_per_shared_site": -0.389, "formation_energy_eV_per_atom": -0.452, "density_g_per_cm3": 13.87, "volume_Å3_per_atom": 15.94, "volume_above_vegards_law_percent": -0.6}, "structure": {"cell": {"a": 5.555, "b": 3.679, "c": 6.238}, "sites": [[{"Ir": 0.5, "Pt": 0.5}, "4c", -0.0026, 0.25, 0.2015], ["Ge", "4c", 0.1886, 0.25, 0.584]], "relaxed_in": "r²SCAN", "starting_structure": "one between the relaxed IrGe and PtGe, both begun in the structure of IrGe, which is a measured one from the Crystallography Open Database"}, "ground_state": {"method": "r²SCAN", "program": "dft", "energy_above_hull_meV_per_atom": 0}, "notes_on_the_results": {"notes": ["Among measured and predicted phases the hull is of IrPtGe2 (Pmc2_1), and lies 54 meV per atom below the end members in this structure, from which the mixing energy is taken.", "The mixing energy takes the end members on the cell's own k-points, and would be −47.9 meV per atom with them on their usual meshes. In our tests on small cells of metals, the k-points left errors of up to 4 meV per atom in the mixing energy.", "The structure is the supercell's average, in IrGe's symmetry, and the atoms lie up to 0.11 Å from its sites. A learned potential took the relaxation's first steps, and DFT finished it.", "Another structure of this formula, one from OQMD in space group Pmc2_1, lies 5 meV per atom below the crystal, which counts as a tie, and has nearly the same volume."]}, "run_times": {"this_property": ["r²SCAN single point, 5 runs (8 atoms): from 8 s (240 k-points, spin-polarised, light settings) to 22 s (72 k-points, spin-polarised) on 4 vCPUs, summing to 77 s.", "r²SCAN relaxation (8 atoms, 320 k-points, 6 steps): 6 s on 16 vCPUs (AMD EPYC).", "r²SCAN relaxation (8 atoms, 672 k-points, 6 steps): 67 s on 4 vCPUs (Intel Xeon Platinum 8259CL).", "r²SCAN single point with band energies (8 atoms, 360 k-points, bands at 305 k-points): 22 s on 4 vCPUs (Intel Xeon Platinum 8488C).", "r²SCAN single point with density of states (8 atoms, 192 k-points, 1,536-point k-mesh for the density of states): 12 s on 4 vCPUs (Intel Xeon 6975P-C).", "r²SCAN+SOC single point with density of states (8 atoms, 192 k-points, 1,536-point k-mesh for the density of states): 97 s on 4 vCPUs (Intel Xeon Platinum 8488C).", "The learned potential PET-MAD, first guess at the structure, which DFT may not use (8 atoms): 12 s on 4 vCPUs (AMD EPYC).", "r²SCAN single point, 7 runs (8 atoms): from 7 s (240 k-points, light settings) to 27 s (1,000 k-points) on 4 vCPUs (AMD EPYC), summing to 1.8 min.", "r²SCAN single point (64 atoms, 5×5×5 k-mesh): 4.7 min on 16 vCPUs (AMD EPYC).", "r²SCAN relaxation, 3 runs: from 7 s (8 atoms, 300 k-points, 5 steps) to 4.1 min (64 atoms, 48 k-points, 5 steps) on 16 vCPUs (AMD EPYC), summing to 4.4 min.", "r²SCAN single point with band energies (8 atoms, 350 k-points, bands at 271 k-points): 8 s on 16 vCPUs (AMD EPYC).", "The learned potential PET-MAD, relaxations of the shaken end members, with the choice of their supercell (64 atoms): 64 s on 4 vCPUs (AMD EPYC).", "icet and the learned potential PET-MAD, search for a special quasirandom structure, and its relaxation to start DFT from (64 atoms): 45 s on 4 vCPUs (AMD EPYC).", "Together these used 3.1 vCPU-hours.", "Of these, the runs added for a random alloy's supercell (methods run: r²SCAN, a learned potential) used 2.9 vCPU-hours.", "A calculation may also rest on runs that weren't added for it.", "Its runs, timed or not, include those on its pure end members."]}}